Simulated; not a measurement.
{"formula": "Hf5CN4", "space_group": "R-3m", "property": "relaxed structure and formation energy", "method": {"name": "r²SCAN", "program": "dft", "known_error": "On compounds other than oxides and halides in our tests, it missed measured formation enthalpies by 0.06 eV per atom and volumes by 1.6% on average. Its competing phases and elements may have used any of our builds. Put on one zero, their energies agreed within 0.13 meV per atom in nine of ten, but about one magnetic run in fifty ended in another state."}, "notes": ["A learned potential took the relaxation's first steps, and DFT finished it. No distortion of lower symmetry was looked for, except any that an order of spins or orbitals brings, so the crystal may be unstable against one.", "The values with spin–orbit coupling rest on a further run, with no atom moved. All the others leave it out.", "The hull is built from a list of measured and predicted phases of these elements, in the same method. Most of those were relaxed by a learned potential and then loosely by DFT, which in a few left the potential's cell as it was.", "In our tests the cohesive energies of 22 transition metals missed by 0.4 eV per atom on average, and a compound carries its elements' errors in proportion.", "The states at the Fermi level are averaged over about 0.1 eV.", "A label such as Hf1 counts that element's sites, in the structure's order.", "The formation energy is relative to hcp Hf, graphite and N₂ molecules."], "structure": {"cell": {"a": 3.221, "c": 39.337}, "sites": [["Hf", "3a", 0, 0, 0], ["Hf", "6c", 0, 0, 0.1995], ["Hf", "6c", 0, 0, 0.3992], ["C", "3b", 0, 0, 0.5], ["N", "6c", 0, 0, 0.0984], ["N", "6c", 0, 0, 0.2999]], "relaxed_in": "r²SCAN", "before_relaxation": {"source": "a calculated one, made by putting other elements into a structure from the Materials Project or the Crystallography Open Database and relaxing it with the learned potential PET-OMat", "space_group": "R-3m", "cell": {"a": 3.225, "c": 39.447}, "sites": [["Hf", "3a", 0, 0, 0], ["Hf", "6c", 0, 0, 0.1996], ["Hf", "6c", 0, 0, 0.3993], ["C", "3b", 0, 0, 0.5], ["N", "6c", 0, 0, 0.0985], ["N", "6c", 0, 0, 0.3]]}}, "values": {"formation_energy_eV_per_atom": -1.75, "energy_above_hull_meV_per_atom": 28, "cohesive_energy_eV_per_atom": 7.61, "band_gap_eV": 0.0, "states_at_fermi_level_per_eV_per_atom": 0.27, "unenhanced_sommerfeld_coefficient_mJ_per_K2_per_mol_of_atoms": 0.64, "density_g_per_cm3": 13.54, "volume_Å3_per_atom": 11.78, "magnetic_order": "none", "formation_energy_with_spin_orbit_eV_per_atom": -1.745, "band_gap_with_spin_orbit_eV": 0.0, "states_at_fermi_level_with_spin_orbit_per_eV_per_atom": 0.26, "dimensions_of_bonding": 3, "is_polar": false, "nearest_neighbours_Å": {"Hf–C": 2.26, "Hf–N": 2.26}, "neighbours": {"Hf1": "6 N at 2.28 Å and 12 Hf (6 at 3.19 and 6 at 3.22 Å) [HfN₆ octahedron]", "Hf2": "3 C at 2.26 Å, 3 N at 2.32 Å and 12 Hf (3 at 3.18, 6 at 3.22 and 3 at 3.25 Å) [HfC₃N₃ octahedron]", "Hf3": "6 N at 2.26 Å and 12 Hf (3 at 3.19, 6 at 3.22 and 3 at 3.25 Å) [HfN₆ octahedron]", "C": "6 Hf at 2.26 Å", "N1": "6 Hf (3 at 2.26 and 3 at 2.32 Å)", "N2": "6 Hf (3 at 2.26 and 3 at 2.28 Å)"}, "lowest_mixture_of_other_formulas": [{"formula": "HfN", "space_group": "P6_3/mmc", "share_of_atoms": 0.6, "formation_energy_eV_per_atom": -1.918, "structure_is_from": "OQMD"}, {"formula": "Hf2CN", "space_group": "I4_1/amd", "share_of_atoms": 0.4, "formation_energy_eV_per_atom": -1.568, "structure_is_from": "our own calculations"}], "energy_above_that_mixture_meV_per_atom": 28}, "notes_on_the_results": {"notes": ["Through their 6 N, Hf1 and Hf3 each share edges with 12 Hf, and corners with 6 Hf (Hf–N–Hf 178 to 179°). Through its 3 C and 3 N, Hf2 shares edges with 12 Hf, and corners with 6 Hf (Hf–C/N–Hf 178 to 180°).", "Another structure of this formula, one from Alexandria in space group I4/m, lies 16 meV per atom below the crystal. That structure has a formation energy of −1.766 eV per atom and 11.8 Å³ per atom, and is listed with 10 atoms in its primitive cell. On its own mesh of k-points, that structure's gap is zero in r²SCAN.", "The HfN in the mixture lies 39 meV per atom below a measured form, which is in space group Fm-3m (COD 1539063).", "No lower state came from starting with parallel spins.", "Its electrons could fill whole bands, but these overlap the next by at least 1.85 eV."]}, "run_times": {"relaxation_and_ground_state": ["The learned potential PET-MAD, first guess at the structure, which DFT may not use (10 atoms): 9 s on 4 vCPUs (AMD EPYC).", "r²SCAN single point, 5 runs (10 atoms): from 4 s (289 k-points, light settings) to 10 s (675 k-points) on 4 vCPUs (AMD EPYC), summing to 36 s.", "r²SCAN relaxation (10 atoms, 361 k-points, 5 steps): 7 s on 16 vCPUs (AMD EPYC).", "r²SCAN single point with band energies (10 atoms, 400 k-points, bands at 165 k-points): 8 s on 16 vCPUs (AMD EPYC).", "r²SCAN single point with density of states (10 atoms, 196 k-points, 1,568-point k-mesh for the density of states): 11 s on 4 vCPUs (AMD EPYC).", "r²SCAN+SOC single point with density of states (10 atoms, 196 k-points, 1,568-point k-mesh for the density of states): 17 s on 16 vCPUs (AMD EPYC).", "Together these used 12 vCPU-minutes."]}}